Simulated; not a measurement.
{"formula": "Cs3HoEr2S6", "space_group": "C2/m", "property": "orbital make-up of the electronic states", "method": {"name": "r²SCAN+rVV10, with Löwdin's projections of the states", "program": "our DFT code", "known_error": "In our tests on 61 crystals, our DFT code and VASP agreed within 0.05 eV on a centre and 1 point on a share nine times in ten, but another choice of orbitals often changes a share by 10 to 60% of itself, and typically moves a centre by 0.1 eV, or by 0.3 for an early metal's d and 0.7 for a metal's p."}, "notes": ["Our DFT code projects the states on free atoms' orbitals, made orthogonal by Löwdin's method, and our own script averages over energy, so counts and shares are approximate.", "A shell's centre is the mean energy of the middle 80% of its filled states, over all its element's atoms, and its marks are the means around their 10% and 90% points. Its count includes its share of the bonds, so a formally empty shell has one too.", "Energies are from the valence-band top, and states are counted down to −17 eV. A shell may have gaps between its marks, so its centre is a mean and needn't be a level. Weight in a distant band can pull a mark far out, and the centre too.", "The shares of the highest filled and the lowest empty state are means over any states that are degenerate with them. Those within 0.3 eV can differ, since a flatter band nearby can outweigh that state.", "The rest of the states lies in shells that aren't named, such as most elements' outer s, or in no orbital, as between the atoms. At the lowest empty state it is so large that the named shells are a poor description. Most metals' empty p shells aren't projected on, so their neighbours' counts and shares take in part of that weight.", "The empty d shell of Cs isn't projected on, so the other atoms' shares take in part of that weight.", "The d shells of Ho and Er are wide enough to take in part of the neighbours' states, so their weight in the filled states can be too high.", "These states are calculated without spin–orbit coupling, which would split Cs 5p.", "The remaining notes are on the crystal's structure and ground state.", "Ho and Er are calculated as trivalent, with their 4f electrons held in the core, so those moments and levels are left out. Their PAW files are pslibrary's, regenerated with an added f projector that was set by agreement with VASP.", "The gap in r²SCAN+rVV10 is usually too narrow, but the 4f levels that are left out, above all Pr's and Tb's, can really lie inside a wide gap, and make the real one narrower still."], "values": {"filled_shells": {"Cs 5p": {"electrons_per_atom": 5.9, "centre_eV": -8.07, "lower_mark_eV": -8.8, "upper_mark_eV": -7.7}, "Ho 5d": {"electrons_per_atom": 1.8, "centre_eV": null, "lower_mark_eV": null, "upper_mark_eV": -1.1}, "Er 5d": {"electrons_per_atom": 1.8, "centre_eV": null, "lower_mark_eV": null, "upper_mark_eV": -1.1}, "S 3p": {"electrons_per_atom": 4.9, "centre_eV": -1.45, "lower_mark_eV": -2.6, "upper_mark_eV": -0.5}}, "shares_within_0.3_eV_of_the_valence_band_top_percent": {"S 3p": 94, "Er 5d": 1, "Ho 5d": 1, "the rest": 4}, "shares_within_0.3_eV_of_the_conduction_band_bottom_percent": {"Er 5d": 36, "Ho 5d": 19, "S 3p": 6, "the rest": 39}, "shares_of_the_highest_filled_state_percent": {"S 3p": 99, "the rest": 1}, "shares_of_the_lowest_empty_state_percent": {"Er 5d": 36, "Ho 5d": 19, "S 3p": 4, "the rest": 40}}, "structure": {"cell": {"a": 6.964, "b": 12.062, "c": 8.34, "beta": 106.16}, "sites": [["Cs", "2a", 0, 0, 0], ["Cs", "4g", 0, 0.3335, 0], ["Ho", "2d", 0, 0.5, 0.5], ["Er", "4h", 0, 0.1667, 0.5], ["S", "4i", 0.226, 0, 0.6815], ["S", "8j", 0.2277, 0.3328, 0.6816]], "relaxed_in": "r²SCAN+rVV10", "starting_structure": "a calculated one from the Alexandria database"}, "ground_state": {"method": "r²SCAN+rVV10", "program": "our DFT code", "energy_above_hull_meV_per_atom": 3, "magnetic_order_without_4f_moments": "none"}, "notes_on_the_results": {"notes": ["Part of Ho 5d lies far down, among the s bands, which pull its lower mark down to −11.3 eV, and can pull its centre too, which comes out at −2.97 eV, so neither is given as a value.", "Part of Er 5d lies far down, among the s bands, which pull its lower mark down to −11.2 eV, and can pull its centre too, which comes out at −3.00 eV, so neither is given as a value.", "The highest energy at which Cs 5p holds most of the states is −7.52 eV, and the next band begins 4.25 eV above that."]}, "run_times": {"this_property": ["Our DFT code, r²SCAN+rVV10 single point with density of states (12 atoms, 75 k-points, 700-point k-mesh for the density of states): 50 s on 16 vCPUs (Intel Xeon)."]}}